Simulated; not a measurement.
{"formula": "YAgGa", "space_group": "P-62m", "property": "orbital make-up of the electronic states", "method": {"name": "r²SCAN, with Löwdin's projections of the states", "program": "our DFT code", "known_error": "In our tests on 61 crystals, our DFT code and VASP agreed within 0.05 eV on a centre and 1 point on a share nine times in ten, but another choice of orbitals often changes a share by 10 to 60% of itself, and typically moves a centre by 0.1 eV, or by 0.3 for an early metal's d and 0.7 for a metal's p."}, "notes": ["Our DFT code projects the states on free atoms' orbitals, made orthogonal by Löwdin's method, and our own script averages over energy, so counts and shares are approximate.", "A shell's centre is the mean energy of the middle 80% of its filled states, over all its element's atoms, and its marks are the means around their 10% and 90% points. Its count includes its share of the bonds, so a formally empty shell has one too.", "Energies are from the Fermi level, and states are counted down to −12 eV, or −17 for Y 4d, Ga 4s and Ga 4p. A shell may have gaps between its marks, so its centre is a mean and needn't be a level. Weight in a distant band can pull a mark far out, and the centre too.", "Densities of states are of both spins, and are converged to about 5%, except beside narrow peaks and in dips. Those at the Fermi level are averaged over about 0.1 eV, so beside a steep edge they take in its tail.", "The rest of the states lies in shells that aren't named, such as most elements' outer s, or in no orbital, as between the atoms. Most metals' empty p shells aren't projected on, so their neighbours' counts and shares take in part of that weight.", "The d shell of Y is wide enough to take in part of the neighbours' states, so its weight in the filled states and at the Fermi level can be too high."], "caution": "The crystal's structure or ground state is in some doubt; see the notes after the results.", "structure": {"cell": {"a": 7.155, "c": 4.233}, "sites": [["Y", "3f", 0.4219, 0, 0], ["Ag", "3g", 0.7567, 0, 0.5], ["Ga", "1a", 0, 0, 0], ["Ga", "2d", "1/3", "2/3", 0.5]], "relaxed_in": "r²SCAN", "starting_structure": "a calculated one from the Alexandria database"}, "values": {"filled_shells": {"Y 4d": {"electrons_per_atom": 2.1, "centre_eV": -1.92, "lower_mark_eV": -6.1, "upper_mark_eV": -0.3}, "Ag 4d": {"electrons_per_atom": 9.7, "centre_eV": -4.99, "lower_mark_eV": -5.8, "upper_mark_eV": -4.2}, "Ga 4s": {"electrons_per_atom": 1.3, "centre_eV": -6.34, "lower_mark_eV": -7.9, "upper_mark_eV": -2.4}, "Ga 4p": {"electrons_per_atom": 2.6, "centre_eV": -1.92, "lower_mark_eV": -5.2, "upper_mark_eV": -0.3}}, "states_at_the_fermi_level_per_eV_per_atom": 0.57, "mean_states_per_eV_per_atom_in_ranges_from_the_fermi_level": {"−1.5 to 0 eV": 0.65, "−0.3 to 0 eV": 0.58, "0 to 0.3 eV": 0.57, "0 to 1.5 eV": 0.37}, "shares_at_the_fermi_level_percent": {"Y 4d": 45, "Ga 4p": 41, "Ag 4d": 6, "Ga 4s": 1, "the rest": 7}, "states_at_the_fermi_level_per_eV_per_atom_of_its_element": {"Y 4d": 0.77, "Ag 4d": 0.1, "Ga 4s": 0.019, "Ga 4p": 0.71}}, "ground_state": {"method": "r²SCAN", "program": "our DFT code", "energy_above_hull_meV_per_atom": 32, "magnetic_order": "none"}, "notes_on_the_results": {"notes": ["Within 1.5 eV of the Fermi level the density of states, per eV and atom and averaged over about 0.1 eV, is highest (0.89) at −0.60 eV. It stays above half of that from −1.43 to +0.42 eV. Within 1.5 eV of the Fermi level it is lowest (0.18) at +0.85 eV.", "The remaining notes are on the crystal's structure and ground state.", "The crystal lies 32 meV per atom above another structure of this formula, one built by analogy with a form of CeAgGa, in space group Imm2."]}, "run_times": {"this_property": ["Our DFT code, r²SCAN single point with density of states (9 atoms, 324 k-points, 1,936-point k-mesh for the density of states): 38 s on 16 vCPUs (Intel Xeon)."]}}